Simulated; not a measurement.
{"formula": "Y4InGe3", "space_group": "Pmm2", "property": "optical response and colour of a metal", "method": {"name": "r²SCAN", "program": "dft", "known_error": "In our tests on 21 metals, its reflectance near 633 nm missed the measured one by 4 percentage points in the median, but by 19 to 28 in copper, TiN and AuAl₂, and in an earlier test by 38 in VN."}, "notes": ["The spectrum is that of independent particles, without local fields or spin–orbit coupling. The free electrons' damping isn't calculated, but taken as 0.1 eV. The transitions between bands are smeared by 0.1 eV, and their lifetimes, which would smooth peaks and dips, are left out.", "A reflectance is a flat surface's at normal incidence, and the colour is that of its mirror reflection in daylight. They and ε are means over polarisations. The film is free-standing and has that mean ε, and the sunlight is AM1.5G. The sphere is far smaller than the wavelength, and a value for a range is a mean over photon energy.", "The lowest plasmon is taken as the first energy at which ε₁ rises through zero with an ε₂ under 2, or under 5 if that zero is sharp. The strongest peak of energy loss can lie far higher. Over 8 eV ε₁ often grazes zero, so the plasmon can be many eV wide, and another zero could have counted. Its energy hasn't been tested against measurement."], "values": {"unscreened_plasma_energy_of_free_electrons_eV": 3.41, "least_unscreened_plasma_energy_over_polarisations_eV": 1.93, "polarisation_of_plasmon_and_onset": "along a", "lowest_plasmon_eV": 14.17, "interband_onset_eV": null, "reflectance_percent": {"450 nm": 45, "550 nm": 44, "633 nm": 41, "650 nm": 40}, "permittivity_at_633_nm": {"ε1": 8.6, "ε2": 13}, "interband_ε2": {"0.5 eV": 28, "0.75 eV": 24, "1 eV": 20, "1.25 eV": 14, "1.5 eV": 10, "2 eV": 13, "3 eV": 13, "5 eV": 9.3}, "colour_CIELAB": {"L*": 71, "a*": 0, "b*": -2, "C*": 2}, "sunlight_absorbed_by_an_opaque_piece_percent": 53, "daylight_through_a_10_nm_film_percent": 30, "width_of_hyperbolic_range_eV": 0.0, "absorption_of_a_small_sphere_in_water_um2_per_um3": {"400 to 700 nm": 13, "700 to 1350 nm": 8.2}, "mean_interband_ε2_from_800_to_2500_nm": 19}, "structure": {"cell": {"a": 4.038, "b": 4.359, "c": 10.944}, "sites": [["Y", "1a", 0, 0, 0], ["Y", "1b", 0, 0.5, 0.4874], ["Y", "1c", 0.5, 0, 0.2678], ["Y", "1d", 0.5, 0.5, 0.7773], ["In", "1a", 0, 0, 0.7108], ["Ge", "1b", 0, 0.5, 0.2167], ["Ge", "1c", 0.5, 0, 0.5398], ["Ge", "1d", 0.5, 0.5, 0.0501]], "relaxed_in": "r²SCAN", "starting_structure": "a guess, made by putting other elements into a structure that a learned potential had relaxed, and scaling its cell"}, "ground_state": {"method": "r²SCAN", "program": "dft", "energy_above_hull_meV_per_atom": 45, "magnetic_order": "none"}, "notes_on_the_results": {"notes": ["The free electrons' plasma energy is 3.41 eV (5.0 along a, 1.9 along b and 2.5 along c). The plasmon is given for light polarised along a, where the crystal conducts best. That polarisation's ε₁ first rises through zero at 1.47 eV, but with an ε₂ of 9.5 that is too damped to count as a plasmon. The lowest zero that is sharp, or has little loss, is the plasmon at 14.17 eV.", "Up to 8 eV, the mean ε₂ of the transitions between bands has a local peak of 15 at 2.8 eV. For light polarised along a, the ε₂ of the transitions between bands is already over 1 at 0.3 eV, the lowest energy that is looked at, so no onset is given. A clear window, in which it stays under 1 just above the plasmon, is looked for only where the plasmon lies under 5 eV.", "At 633 nm, depending on the polarisation, it reflects 42% along a, 39% along b and 40% along c, a contrast of 3 points.", "Between 0.5 and 5 eV, a small sphere of it in water absorbs with its most prominent peak at 1.47 eV, where its cross-section for each volume is 12 μm² per μm³ and ε is −0.14 + 9.5i for the polarisation that absorbs most. By 5 eV that cross-section has risen further, to 53. The sphere's plasmon needs ε₁ near −3.5 and a small ε₂.", "From 0.39 eV to 1.47 eV, ε₁ is negative for one polarisation and positive for another, and that is the widest of several such stretches. But to count as hyperbolic it has to be larger in size than ε₂ in both, and no such range is 0.05 eV wide. Within that stretch it comes nearest at 1.24 eV, where ε is −6.5 + 14i along a, 7.5 + 15i along b and −4.2 + 16i along c."]}, "run_times": {"this_property": ["r²SCAN single point with independent-particle optics (8 atoms, 336 k-points, 168-point k-mesh for the optics, 126 bands, k·p interpolation between the k-points): 50 s on 4 vCPUs (AMD EPYC)."]}}